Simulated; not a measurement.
{"formula": "TiRhPtCu", "space_group": "F-43m", "property": "optical response and colour of a metal", "method": {"name": "r²SCAN", "program": "dft", "known_error": "In our tests on 21 metals, its reflectance near 633 nm missed the measured one by 4 percentage points in the median, but by 19 to 28 in copper, TiN and AuAl₂, and in an earlier test by 38 in VN."}, "notes": ["The spectrum is that of independent particles, without local fields or spin–orbit coupling. The free electrons' damping isn't calculated, but taken as 0.1 eV. The transitions between bands are smeared by 0.1 eV, and their lifetimes, which would smooth peaks and dips, are left out.", "A reflectance is a flat surface's at normal incidence, and the colour is that of its mirror reflection in daylight. They and ε are means over polarisations. The film is free-standing and has that mean ε, and the sunlight is AM1.5G. The sphere is far smaller than the wavelength, and a value for a range is a mean over photon energy. The dip is the lowest clear local minimum from 390 to 750 nm, and its place is only rough.", "r²SCAN puts the filled d bands of Cu too high, so any transitions from them begin too low, in a true metal by some tenths of an eV.", "The lowest plasmon is taken as the first energy at which ε₁ rises through zero with an ε₂ under 2, or under 5 if that zero is sharp. The strongest peak of energy loss can lie far higher. Over 8 eV ε₁ often grazes zero, so the plasmon can be many eV wide, and another zero could have counted. Its energy hasn't been tested against measurement."], "structure": {"cell": {"a": 6.057}, "sites": [["Ti", "4a", 0, 0, 0], ["Rh", "4c", 0.25, 0.25, 0.25], ["Pt", "4d", 0.75, 0.75, 0.75], ["Cu", "4b", 0.5, 0.5, 0.5]], "relaxed_in": "r²SCAN", "starting_structure": "a calculated one from the Alexandria database"}, "values": {"unscreened_plasma_energy_of_free_electrons_eV": 3.56, "lowest_plasmon_eV": 23.55, "interband_onset_eV": null, "reflectance_percent": {"450 nm": 58, "550 nm": 55, "633 nm": 46, "650 nm": 47}, "permittivity_at_633_nm": {"ε1": 11, "ε2": 18}, "dip_in_reflectance": {"wavelength_nm": 630, "reflectance_percent": 46}, "interband_ε2": {"0.5 eV": 55, "0.75 eV": 60, "1 eV": 60, "1.25 eV": 42, "1.5 eV": 25, "2 eV": 19, "3 eV": 27, "5 eV": 8.8}, "colour_CIELAB": {"L*": 79, "a*": -5, "b*": -3, "C*": 6}, "sunlight_absorbed_by_an_opaque_piece_percent": 40, "daylight_through_a_10_nm_film_percent": 15, "absorption_of_a_small_sphere_in_water_um2_per_um3": {"400 to 700 nm": 8.8, "700 to 1350 nm": 4.7}, "mean_interband_ε2_from_800_to_2500_nm": 49}, "ground_state": {"method": "r²SCAN", "program": "dft", "energy_above_hull_meV_per_atom": 24, "magnetic_order": "none"}, "notes_on_the_results": {"notes": ["The mean ε₁ first rises through zero at 0.48 eV, but with an ε₂ of 66 that is too damped to count as a plasmon. The lowest zero that is sharp, or has little loss, is the plasmon at 23.55 eV.", "Up to 8 eV, the mean ε₂ of the transitions between bands has local peaks of 64 at 0.9 eV, 35 at 2.5 eV and 34 at 3.1 eV. It is already over 1 at 0.3 eV, the lowest energy that is looked at, so no onset is given. A clear window, in which it stays under 1 just above the plasmon, is looked for only where the plasmon lies under 5 eV.", "Between 0.5 and 5 eV, a small sphere of it in water absorbs with its most prominent peak at 2.84 eV, where its cross-section for each volume is 15 μm² per μm³ and ε is 0.10 + 20i. By 5 eV that cross-section has risen further, to 61. The sphere's plasmon needs ε₁ near −3.5 and a small ε₂."]}, "run_times": {"this_property": ["r²SCAN single point with independent-particle optics (4 atoms, 10×10×10 k-mesh, 67 bands, k·p interpolation between the k-points): 40 s on 4 vCPUs (Intel Xeon)."]}}